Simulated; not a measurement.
{"what": "Modifying a surface, as before an etch: O replaced by 2 Cl, on bare anatase TiO₂(101)", "coverage": "4 exchanges in the cell, which is 3.4 per nm², or 2/3 for each (1×1) cell of the unreconstructed face", "series": "The coverage changes, through 1, 2, 3, 4, 6 and 9 in the cell.", "method": "Plane-wave PAW DFT in our DFT code, with a smooth cutoff centred on 570 eV, a Γ-centred 2×2 mesh, a dipole correction, and Gaussian smearing of 0.02 eV, extrapolated to zero. Slabs and gases were relaxed in r²SCAN+rVV10. RPBE, rev-vdW-DF2 and HSE06 are single points on the r²SCAN+rVV10 structures and lattice, and of those only rev-vdW-DF2 has dispersion. The cell keeps the untreated lattice, so a modified layer can be strained. Energies have no zero-point, thermal or spin–orbit terms, and none is a barrier. Each slab's energy had a search for lower electronic states, spin-polarised ones included (a lighter one in HSE06). Each gas is the lowest of a few shapes, in each functional's own lowest spin, which needn't be the measured ground state.", "starting_surface": "Ti₄₈O₉₆, over 116.0 Å². The slab was cut from the bulk crystal, with 4 corrugated layers, of which the lowest is held. Its back is bare and relaxed.", "search": "Basin hopping with short anneals, on the learned potentials PET-MAD-XS and PET-MAD-S (1.6), which have no spin, tried 10,325 structures, with the added atoms on the surface, in its bonds and beneath it. The lowest structures at a lower coverage (repeated at other sites) and with other added elements were also tried here, first on a learned potential. The surface's own atoms could move, but none was added or lost beyond the exchange, which fixes only the net composition. A structure didn't count if a molecule had come off, if two like added atoms had bonded, if one lay among the held atoms, or if it stood over 6 Å above the starting top. DFT calculated 16 of them and relaxed 14, with PET-MAD-S choosing the optimiser's steps. The lowest in this cell needn't be the real surface's form, nor one that it can reach.", "known_errors": "This surface's values haven't been checked against measurements. On elemental metals, r²SCAN+rVV10 overbound 14 measured adatoms by a mean 12% of their bonds (0.41 eV), and RPBE erred by 5%. Against nine measured enthalpies of reactions among main-group gases, the bare electronic energies were off by a mean 2% (0.16 eV) in r²SCAN+rVV10, 8% in RPBE, 5% in rev-vdW-DF2 and 2% in HSE06. Against four of tungsten's fluorides, which also lack spin–orbit coupling, r²SCAN+rVV10 overbound by a mean 7% (0.9 eV). Removal energies haven't been checked against measurements, and aren't etch rates. They can jump by several eV between coverages, with how well the hole heals. Of about 1,600 whose remaining atoms another calculation also reached, a fifth were over 10% lower with the rest in its lowest known form. RPBE's removal energies can be far below the others'. In one test each on Si, TiN and HfO₂, relaxing the slabs in RPBE at its own volume raised them by 1, 5 and 19% (up to 0.65 eV), which closed under a fifth of that difference. A second search, twice as hard and from another seed, ended over 0.05 eV a cell above or below the first in 3 of 78 plain overlayers, and in 33 of 76 rebuilt layers. Those 33 differed by a median 3% of the mean reaction energy (0.04 eV), and four by over 10%. On the same structures and one k-point, VASP differed from our DFT code by a mean 0.7% in both 173 reaction energies (0.01 eV) and 100 removal energies (0.03 eV).", "lowest_structure_in_r²SCAN+rVV10": "The added atoms lie on the surface, and break none of its back bonds.", "reaction_energies_eV (negative is downhill)": [{"reaction": "O(surface) + 2 HCl(g) → 2 Cl(surface) + H₂O(g)", "mean_from_the_starting_surface": {"r²SCAN+rVV10": -0.93, "RPBE": -0.18, "rev-vdW-DF2": -0.78, "HSE06": -0.58}, "methods_on_its_sign": "they agree", "mean_from_3_to_4_in_the_cell": {"r²SCAN+rVV10": -0.56, "RPBE": 0.31, "rev-vdW-DF2": -0.41, "HSE06": -0.22}}, {"reaction": "O(surface) + Cl₂(g) → 2 Cl(surface) + 1/2 O₂(g)", "mean_from_the_starting_surface": {"r²SCAN+rVV10": -0.37, "RPBE": 0.37, "rev-vdW-DF2": -0.08, "HSE06": 0.08}, "methods_on_its_sign": "they disagree, though the two with dispersion agree"}], "taking_off_an_atom": {"about": "The energy to take one atom of the surface into the gas, alone or with ligands from within 5 Å. PET-MAD-S ranked up to 12 unlike atoms that have enough within that reach, mostly with only their own and the nearest others, and DFT relaxed what the easiest of those left behind. That had no further search, so each value is an upper bound on its reaction's energy in this cell. A lone atom was taken from a modified site. Bonds and moves are net changes, since a like atom can drop into the hole. Only these products were tried.", "from_this_surface": [{"leaves_as": "TiCl₄(g)", "its_unpaired_electrons_in_r²SCAN+rVV10": 0, "energy_eV": {"r²SCAN+rVV10": 3.03, "RPBE": 0.03, "rev-vdW-DF2": 2.47, "HSE06": 1.64}, "methods_on_the_sign": "too near zero to tell", "bonds_cut": {"Ti–O": 4, "Ti–Cl": 4}, "its_ligands": "It had 1 of its 4 ligands, and took 3 from other atoms.", "atoms_tried": 6, "largest_move_of_the_rest_Å": 0.44}]}, "the_modified_layer": {"about": "All in r²SCAN+rVV10, as means over each group. For the surface's own atoms, two numbers are the values before and after the modification. Bonds are judged by distance. A back bond joins two of the starting surface's atoms, other than H and terminal groups, and counts as broken once it's 25% longer or another atom has gone into it. ICOHP (more negative for a stronger covalent bond, and not a bond energy) and the bond order ICOBI come from our DFT code's own, still provisional projection, and compare only between bonds of the same elements. Bader's charges are left out where their basins are in doubt. Löwdin's depend on the projection, and show only trends.", "added_atoms": [{"atoms": "4 Cl, bonded to 2 Ti", "height_over_those_Å": 1.77, "Bader_charge_e": -0.58, "Löwdin_charge_e": -0.26, "Cl–Ti": {"length_Å": 2.433, "range_Å": [2.31, 2.6], "ICOHP_eV": -2.9, "ICOBI": 0.51}}, {"atoms": "4 Cl, bonded to 1 Ti", "height_over_those_Å": 2.08, "Bader_charge_e": -0.5, "Löwdin_charge_e": -0.25, "Cl–Ti": {"length_Å": 2.217, "ICOHP_eV": -4.83, "ICOBI": 1.05}}], "lowest_and_highest_added_atom_over_the_starting_top_Å": [0.59, 1.66], "mean_distance_to_the_nearest_like_added_atom_Å": {"Cl": 3.23}, "the_surface's_atoms": [{"atoms": "8 Ti, bonded to 1 Cl of the added atoms", "rise_Å": -0.01, "Bader_charge_e": [2.32, 2.3], "change_of_Löwdin_charge_e": -0.06, "back_bonds_an_atom": {"before": 5.5, "kept": 4.8, "lost_in_the_exchange": 0.8}, "kept_back_bonds": {"to": "O", "length_Å": [1.963, 1.938], "ICOHP_eV": [-4.18, -4.41], "ICOBI": [0.627, 0.66]}}, {"atoms": "2 Ti, bonded to 2 Cl of the added atoms", "rise_Å": 0.38, "Bader_charge_e": [2.29, 2.26], "change_of_Löwdin_charge_e": -0.12, "back_bonds_an_atom": {"before": 5.0, "kept": 4.0, "lost_in_the_exchange": 1.0}, "kept_back_bonds": {"to": "O", "length_Å": [1.935, 1.978], "ICOHP_eV": [-4.47, -3.92], "ICOBI": [0.684, 0.584]}}], "broken_back_bonds_in_the_cell": 0}, "levels_eV": {"about": "The edges are the highest filled and lowest empty levels on the mesh, from the vacuum over the top face. The whole slab's are often states of its untreated back. They are a thin slab's, which may be surface states, and aren't the bulk's ionisation energy or electron affinity.", "edges": {"r²SCAN+rVV10": {"before": {"whole_slab": [-7.74, -5.0]}, "after": {"whole_slab": [-8.4, -6.18]}}, "HSE06": {"before": {"whole_slab": [-8.47, -4.59]}, "after": {"whole_slab": [-8.99, -5.85]}}}, "rise_of_the_vacuum_level_over_the_held_atoms'_potential": {"r²SCAN+rVV10": 1.25, "RPBE": 1.23, "rev-vdW-DF2": 1.09, "HSE06": 1.33}}, "other_structures": {"others_that_r²SCAN+rVV10_relaxed_to_within_0.01_to_0.2_eV_a_cell": 5, "some_with_other_sites_or_bonds (which needn't be the next lowest)": [{"r²SCAN+rVV10_energy_above_this_one_eV_a_cell": 0.84, "added_atoms": "4 Cl bonded to 1 Ti; 3 Cl bonded to 2 Ti; 1 Cl bonded to 3 Ti, with at least one of those over 0.6 Å above it. Broken bonds of the surface's own: 0."}]}, "structure": {"about": "Relaxed in r²SCAN+rVV10, in Cartesian Å, and without its 102 deepest atoms.", "cell": [[11.325, 0.0, 0.0], [0.0, 10.247, 0.0], [0.0, 0.0, 32.0]], "added": ["Cl 9.39 0.36 16.46", "Cl 3.73 5.49 16.46", "Cl 11.25 5.20 16.37", "Cl 5.59 0.07 16.37", "Cl 5.81 3.02 15.41", "Cl 0.15 8.15 15.41", "Cl 7.59 7.87 15.39", "Cl 1.93 2.75 15.39"], "others": ["O 3.73 7.98 14.83", "O 9.39 2.86 14.83", "Ti 3.79 6.23 14.38", "Ti 9.45 1.10 14.38", "Ti 11.28 6.00 14.30", "Ti 5.62 0.88 14.30", "O 5.67 5.81 14.04", "O 0.01 0.68 14.04", "O 3.75 0.64 14.03", "O 9.41 5.76 14.03", "O 7.55 0.68 13.99", "O 1.89 5.80 13.99", "Ti 1.87 1.03 13.85", "Ti 7.54 6.15 13.85", "O 3.77 4.29 13.41", "O 9.44 9.41 13.41", "O 5.67 9.43 13.39", "O 0.01 4.30 13.39", "Ti 3.77 8.97 13.32", "Ti 9.43 3.85 13.32", "O 1.88 9.45 13.28", "O 7.54 4.33 13.28", "Ti 11.27 9.08 13.21", "Ti 5.61 3.96 13.21", "Ti 1.94 4.10 13.16", "Ti 7.60 9.22 13.16", "O 5.62 2.16 12.62", "O 11.29 7.28 12.62", "O 9.46 2.08 12.49", "O 3.80 7.20 12.49", "O 1.88 2.17 12.49", "O 7.54 7.29 12.49", "O 11.30 9.44 11.35", "O 5.63 4.32 11.35", "O 3.79 9.42 11.34", "O 9.46 4.29 11.34", "O 1.91 4.33 11.32", "O 7.57 9.46 11.32"]}, "run_times": ["r²SCAN+rVV10 relaxation of the starting surface in our DFT code, with other functionals' single points (144 atoms): 764 s on 16 vCPUs (AMD EPYC).", "r²SCAN+rVV10 relaxations of a gas in our DFT code, with other functionals' single points, 5 runs (2 to 5 atoms): 93 to 800 s each on 8 vCPUs (AMD EPYC).", "relaxations with the treatment undone, on the learned potential PET-MAD-S (1.6): 179 s on 16 vCPUs (AMD EPYC).", "HSE06 single points in our DFT code, from r²SCAN+rVV10's states (144 atoms): 64 s on one H100.", "basin hopping on the learned potentials PET-MAD-XS and PET-MAD-S (1.6), 2 runs (148 atoms): 2,001 to 2,593 s each on 16 vCPUs (AMD EPYC, Intel Xeon).", "r²SCAN+rVV10 relaxations of a coverage's candidates in our DFT code, with other functionals' single points (148 atoms): 2,720 s on 16 vCPUs (AMD EPYC).", "relaxations with a learned potential, and not DFT, 3 runs (148 atoms): 2 s each on one shared H100.", "r²SCAN+rVV10 relaxations of the surfaces that products leave behind, in our DFT code, with other functionals' single points (143 atoms): 1,073 s on 16 vCPUs (Intel Xeon).", "HSE06 single points in our DFT code, from r²SCAN+rVV10's states (148 atoms): 96 s on one H200."]}